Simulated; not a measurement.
{"formula": "ScRu2Sn", "space_group": "P4/mmm", "property": "Mössbauer parameters", "of": {"nucleus": "99Ru"}, "method": {"name": "r²SCAN", "program": "dft", "known_error": "In our tests its isomer shifts missed 11 measured ones by 0.06 mm/s on average, of a range of 1.9."}, "notes": ["The parameters are for atoms at rest. Velocities are for the γ ray of 89.4 keV. The coupling is eQVzz, for the excited level's tabulated quadrupole moment Q of +231 mb (Stone, IAEA, INDC(NDS)-0833, 2021).", "The isomer shift is against Ru metal, from the density at the nucleus by a straight line that is fitted to the measured shifts of 11 sites. Four of those are complex ions, which we calculated in salts of our own choice. We haven't compared this nucleus's calculated couplings with measured ones.", "Spin–orbit coupling is left out, which can move the gradients at and beside Sn. In our tests it moved some heavy elements' by next to nothing, and Bi's in Bi₂Se₃ by over half."], "values": {"sites": {"Ru": {"isomer_shift_mm_per_s": -0.52, "quadrupole_coupling_mm_per_s": -0.28, "Vzz_1e21_V_per_m2": -3.58, "asymmetry": 0, "Vzz_axis": "along c (towards a neighbouring Ru)"}}}, "structure": {"cell": {"a": 3.225, "c": 6.3}, "sites": [["Sc", "1a", 0, 0, 0], ["Ru", "2h", 0.5, 0.5, 0.2576], ["Sn", "1b", 0, 0, 0.5]], "relaxed_in": "r²SCAN", "starting_structure": "a calculated one from the Open Quantum Materials Database"}, "ground_state": {"method": "r²SCAN", "program": "dft", "energy_above_hull_meV_per_atom": 90, "magnetic_order": "none"}, "notes_on_the_results": {"notes": ["By Löwdin's projections, Ru's d orbitals hold 7.63 electrons, and dxy + dx²−y² − (dxz + dyz)/2 − dz² is −0.09, with z along the axis of Vzz. These counts move charge from anions to cations, so they compare only between sites with like neighbours, and to about 0.03 electron. A positive imbalance makes Vzz more positive, but uneven p orbitals, which aren't counted, often outweigh it.", "The remaining notes are on the crystal's structure and ground state.", "The crystal lies 90 meV per atom above another structure of this formula, one from the Materials Project in space group Fm-3m."]}, "run_times": {"this_property": ["r²SCAN single point with electric field gradients (4 atoms, 15,000 k-points): 7 s on 16 vCPUs (AMD EPYC).", "r²SCAN single point with electric field gradients (4 atoms, 5,832 k-points): 26 s on 4 vCPUs (Intel Xeon).", "r²SCAN single point (4 atoms, 3,150 k-points): 20 s on 4 vCPUs (Intel Xeon).", "Together these used 4.9 vCPU-minutes."]}}